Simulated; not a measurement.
{"formula": "CaSi2", "space_group": "I4_1/amd", "property": "orbital make-up of the electronic states", "method": {"name": "r²SCAN, with Löwdin's projections of the states", "program": "our DFT code", "known_error": "In our tests on 61 crystals, our DFT code and VASP agreed within 0.05 eV on a centre and 1 point on a share nine times in ten, but another choice of orbitals often changes a share by 10 to 60% of itself, and typically moves a centre by 0.1 eV, or by 0.3 for an early metal's d and 0.7 for a metal's p."}, "notes": ["Our DFT code projects the states on free atoms' orbitals, made orthogonal by Löwdin's method, and our own script averages over energy, so counts and shares are approximate.", "A shell's centre is the mean energy of the middle 80% of its filled states, over all its element's atoms, and its marks are the means around their 10% and 90% points. Its count includes its share of the bonds, so a formally empty shell has one too.", "Energies are from the Fermi level, and states are counted down to −17 eV. A shell may have gaps between its marks, so its centre is a mean and needn't be a level. Weight in a distant band can pull a mark far out, and the centre too.", "Densities of states are of both spins, and are converged to about 5%, except beside narrow peaks and in dips. Those at the Fermi level are averaged over about 0.1 eV, so beside a steep edge they take in its tail.", "The rest of the states lies in shells that aren't named, such as most elements' outer s, or in no orbital, as between the atoms. Most metals' empty p shells aren't projected on, so their neighbours' counts and shares take in part of that weight.", "The empty d shell of Ca is projected on for the shares, and not for the counts.", "The d shell of Ca is wide enough to take in part of the neighbours' states, so its weight at the Fermi level can be too high.", "The remaining notes are on the crystal's structure and ground state.", "A real form can lie above another if it is made at high pressure or temperature. DFT can also misrank two forms, as r²SCAN puts rutile above anatase, and hcp Co above bcc."], "structure": {"origin_choice": 2, "cell": {"a": 4.261, "c": 13.516}, "sites": [["Ca", "4a", 0, 0.75, 0.125], ["Si", "8e", 0, 0.25, 0.2902]], "relaxed_in": "r²SCAN", "starting_structure": "a calculated one from the Materials Project"}, "values": {"filled_shells": {"Si 3p": {"electrons_per_atom": 3.3, "centre_eV": -3.75, "lower_mark_eV": -8.3, "upper_mark_eV": -1.0}}, "states_at_the_fermi_level_per_eV_per_atom": 0.25, "mean_states_per_eV_per_atom_in_ranges_from_the_fermi_level": {"−1.5 to 0 eV": 0.37, "−0.3 to 0 eV": 0.26, "0 to 0.3 eV": 0.25, "0 to 1.5 eV": 0.35}, "shares_at_the_fermi_level_percent": {"Si 3p": 53, "Ca 3d": 23, "the rest": 24}, "states_at_the_fermi_level_per_eV_per_atom_of_its_element": {"Ca 3d": 0.17, "Si 3p": 0.2}}, "ground_state": {"method": "r²SCAN", "program": "our DFT code", "energy_above_hull_meV_per_atom": 24, "magnetic_order": "none"}, "notes_on_the_results": {"notes": ["Within 1.5 eV of the Fermi level the density of states, per eV and atom and averaged over about 0.1 eV, is highest (0.53) at +1.10 eV. Within 1.5 eV of the Fermi level it is lowest (0.22) at +0.45 eV.", "The remaining notes are on the crystal's structure and ground state.", "The crystal lies 24 meV per atom above another structure of this formula, one from the Materials Project in space group R-3m."]}, "run_times": {"this_property": ["Our DFT code, r²SCAN single point with density of states, 2 runs (6 atoms, 9×9×9 k-mesh, 16×16×16 k-mesh for the density of states): 9 s each on 16 vCPUs (AMD EPYC).", "Of these, the runs added for the analysis of the shells (methods run: r²SCAN) used 2.4 vCPU-minutes.", "Of these, the runs added for the analysis of the Fermi level (methods run: r²SCAN) used 2.4 vCPU-minutes.", "A calculation may also rest on runs that weren't added for it."]}}